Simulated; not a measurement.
{"fragment": "Al(CH3)2Cp", "formula": "AlC7H11", "abbreviations": {"Cp": "cyclopentadienyl, C5H5"}, "face": "NiAl(100)", "about": "Part of a network of reactions for the thermal atomic layer deposition of NiAl on itself. The slab was cut from the crystal at rev-vdW-DF2's lattice (a = 2.881 Å), and is 8.6 Å thick, with its lowest 57% of atoms held and Al outermost. In rev-vdW-DF2 its surface energy is 26% above that of the lowest face that was tried, (110), at chemical potentials midway between those of the film's equilibria with its two neighbouring solids. In rev-vdW-DF2's tests of this slab with Cl, CO and an adatom, a finer k-mesh than the energies' moved an energy of adsorption by up to 0.02 eV (1.4%), a wider cell (where the site was the same) by 0.007 eV (0.4%), and more held layers by 0.03 eV (1.9%), where the percentages are of those energies' mean size.", "method": "Plane-wave PAW DFT. rev-vdW-DF2 made the structures and vibrations, from starts that learned potentials proposed, and r²SCAN+rVV10, optB88-vdW and RPBE are single points on those structures. optB88-vdW is close kin to rev-vdW-DF2, so their agreement shows little, and RPBE has no dispersion, so it binds large fragments too weakly. A star marks what is adsorbed. Each fragment is alone in its cell on a clean face, where a film that grows is crowded and rough. Energies are electronic, with no zero-point energy unless they say so. The slab is Al48Ni36, with its lowest 48 atoms held, in a cell of 1.00 nm² by 27.5 Å, with a dipole correction. Its k-mesh is 2×2 shifted for structures and 3×3 shifted for energies, which are extrapolated from a Gaussian smearing of 0.2 eV. Each energy had a search for lower electronic states. rev-vdW-DF2's also tested for a magnet, and the other methods have spin only where it found one. Free molecules and solids were relaxed in rev-vdW-DF2 too, in cells and meshes of their own, and each method has one cutoff for them and the slab. Atoms count as bonded within 1.22 times the sum of their covalent radii plus 0.1 Å, and hollows of different stacking aren't told apart. Wavenumbers are with the slab held still, so by the reduced mass the stretch of a bond to one of its atoms is too low, by up to about half where that atom is much the lighter.", "search": "The learned potential PET-MAD relaxed 112 starts, which were made by docking it at random sites. It then tried 96 changes to the lowest. Another learned potential relaxed 144 more starts. DFT relaxed 2 of the proposed structures.", "known_errors": ["Against 9 binding energies of H, O and small molecules on Ru, Rh and Ir, derived from measurements, the mean absolute error was 0.33 eV (29% of the mean size) in rev-vdW-DF2, 0.49 (43%) in r²SCAN+rVV10, 0.33 (29%) in optB88-vdW and 0.29 (25%) in RPBE. In rev-vdW-DF2, all of them were too strong. RPBE's error is mostly that of NH₃ and two alkanes, which it binds too weakly or not at all. In rev-vdW-DF2, 7 differences between them of over 0.2 eV (0.61 on average) were 25% off, and 100% had the right sign. So rev-vdW-DF2 missed our pass mark (0.2 eV and 25%, with differences under 50% off and 85% right in sign). Trends between faces are barely tested. No measured case had a halogen, a precursor or a large ligand, or was on Mo or a compound.", "In all 26 whole reactions that were checked against tabulated enthalpies (of metal halides, carbonyls and RuO₄), all four methods put the way from the gaseous precursor to the film too far uphill, by a mean 1.6 to 1.9 eV a molecule (47% to 57% of the mean size). Their spread doesn't show this error, and how it's shared among the steps is unknown.", "A random 75 early fragments were searched again, about three times as hard and from another seed. In rev-vdW-DF2 that found a state over 0.1 eV lower (3% of a mean formation energy) in 6 of them, by at most 0.8 eV. The larger ones among them had had about 50 to 65 starts on PET-MAD, where later ones have 112."], "first_starts_that_became_something_else_on_PET-MAD": {"Al(Cp)* + 2 CH3*": 29, "Al(CH3)(Cp)* + CH3*": 14, "Al(cyclo[CH3CHCHCHCHCH])(CH3)*": 1, "Al(cyclo[CH2CHCHCHCHCH])(CH3)* + H*": 1}, "adsorption_energy_eV": {"reaction": "Al(CH3)2Cp(g) → Al(CH3)2(Cp)*", "rev-vdW-DF2": -2.7, "r²SCAN+rVV10": -2.79, "optB88-vdW": -2.79, "RPBE": -1.14, "range": "1.65 eV, 70% of their mean size (0.09 eV without RPBE)", "signs": "agree"}, "formation_energy_eV": {"reaction": "Al(solid) + 7 CH4(g) → Al(CH3)2(Cp)* + 8.5 H2(g)", "rev-vdW-DF2": 4.34, "r²SCAN+rVV10": 5.1, "optB88-vdW": 4.06, "RPBE": 6.67, "range": "2.61 eV, 52% of their mean size (1.04 eV without RPBE)", "signs": "agree"}, "desorption": {"about": "Whole, by detailed balance with an ideal gas, assuming that every collision sticks with no barrier, on 15 sites a nm². It may react sooner. The adsorbate's atoms vibrate harmonically on a rigid slab, with imaginary modes and those under 50 cm⁻¹ raised to that, which understates the entropy of what is loosely bound.", "°C": [200, 300, 400], "rev-vdW-DF2_zero_point_change_on_adsorbing_eV": -0.08, "free_energy_of_adsorption_at_10_Pa_eV": {"rev-vdW-DF2": [-1.2, -0.87, -0.54], "r²SCAN+rVV10": [-1.28, -0.95, -0.63], "optB88-vdW": [-1.28, -0.95, -0.63], "RPBE": [0.36, 0.69, 1.02]}, "log10_rate_constant_per_s": {"rev-vdW-DF2": [-8.9, -3.8, -0.3], "r²SCAN+rVV10": [-9.8, -4.6, -0.9], "optB88-vdW": [-9.8, -4.6, -0.9], "RPBE": [7.7, 9.9, 11.4], "range": [17.5, 14.5, 12.3], "range_without_RPBE": [0.9, 0.8, 0.6]}}, "in_rev-vdW-DF2": {"bonded": "Al to 2 Al; C to 1 Al (×5)", "bonds_to_the_slab_Å": {"Al1–Al(s)": [2.68, 2.99], "C6–Al(s)": [2.09], "C12–Al(s)": [2.03], "C14–Al(s)": [2.03], "C16–Al(s)": [2.05], "C18–Al(s)": [2.03]}, "own_bonds_Å": {"Al1–C2": 1.98, "Al1–C6": 2.35, "Al1–C10": 2.01, "C10–C12": 1.54, "C12–C14": 1.55, "C14–C16": 1.56, "C10–C18": 1.54, "C16–C18": 1.57}, "bader_charge_e": -2.83, "bader_charges_e": {"Al1": 1.89, "C2": -0.7, "C6": -0.86, "C10": -0.62, "C12": -0.6, "C14": -0.61, "C16": -0.61, "C18": -0.6}, "work_function_eV": {"clean": 4.22, "with_it": 4.3}, "largest_move_of_a_slab_atom_Å": 0.18, "wavenumbers_cm-1": "70 94 112 120 132 161 175 177 208 229 268 301 373 388 424 457 516 532 579 603 626 637 653 668 714 775 832 885 887 916 923 981 991 995 1041 1121 1131 1166 1173 1184 1193 1212 1368 1391 1396 1404 2769 2857 2888 2893 2914 2920 2927 2934 2991 2995 2999", "poses_and_their_eV_above_it_on_the_structures_mesh": [["Al to 2 Al; C to 1 Al (×5)", 0.0], ["Al to 4 Al and 1 Ni; C to 1 Al (×6)", 0.0]], "structure_Å": "Al1 0.00 0.00 2.41; C2 -0.09 -1.24 3.95; H3 0.93 -1.58 4.21; H4 -0.52 -0.76 4.84; H5 -0.68 -2.14 3.73; C6 -2.30 0.44 2.21; H7 -3.26 0.98 2.08; H8 -1.81 1.10 2.95; H9 -2.57 -0.51 2.70; C10 0.84 1.81 2.62; H11 0.96 1.98 3.71; C12 2.23 1.83 1.95; H13 2.98 1.21 2.47; C14 2.66 3.32 1.87; H15 3.30 3.62 2.72; C16 1.32 4.14 1.89; H17 1.30 4.82 2.76; C18 0.19 3.06 1.99; H19 -0.68 3.43 2.57; Al(s) 0.44 -1.20 0.06; Al(s) -1.93 0.37 0.16; Al(s) 2.03 1.19 0.03; Al(s) 3.58 3.59 0.08; Al(s) 1.18 5.16 0.12; Al(s) -0.38 2.80 0.06"}, "notes_on_the_results": {"doubts": ["It has a ring that lies on the slab, and holds its Al by only one carbon, so it's well on the way to splitting."]}, "run_times": ["a search for a fragment's poses with the learned potential PET-MAD (103 atoms): 1,911 s on 16 vCPUs (Intel Xeon).", "relaxations with a learned potential, and not DFT (103 atoms): 14 s on one shared H100.", "rev-vdW-DF2 relaxation of a slab, 3 runs (84 to 103 atoms): 53 to 304 s each on 16 vCPUs (AMD EPYC, Intel Xeon).", "rev-vdW-DF2 single point on a slab, with a search for lower electronic states, 4 runs (84 to 103 atoms): 37 to 731 s each on 16 vCPUs (AMD EPYC, Intel Xeon).", "r²SCAN+rVV10 single point on a slab, with a search for lower electronic states, 2 runs (84 to 103 atoms): 130 to 189 s each on 16 vCPUs (AMD EPYC, Intel Xeon).", "optB88-vdW single point on a slab, with a search for lower electronic states, 2 runs (84 to 103 atoms): 73 to 115 s each on 16 vCPUs (Intel Xeon).", "RPBE single point on a slab, with a search for lower electronic states, 2 runs (84 to 103 atoms): 42 to 44 s each on 16 vCPUs (AMD EPYC, Intel Xeon).", "rev-vdW-DF2 force constants of an adsorbate by finite differences in the DFT code, 4 runs (103 atoms): 386 to 744 s each on 16 vCPUs (AMD EPYC, Intel Xeon)."]}